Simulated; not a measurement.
{"formula": "Cs3Cu2I5", "space_group": "Pnma", "property": "the gap, split-off energies, and Rashba and valley splittings of an insulator", "method": {"name": "a study of the band edges with spin–orbit coupling, starting from the crystal as relaxed in r²SCAN+rVV10", "program": "dft", "settings": {"functional": "r2SCAN"}, "run_in": "r²SCAN with spin–orbit coupling", "as_run": ["The DFT code calculated the crystal again in r²SCAN with spin–orbit coupling, self-consistently and with no atom moved."], "in_general": "The DFT code finds the band edges self-consistently with spin–orbit coupling, on the ground state's structure. A Rashba or other linear coefficient is half the slope at which the spins' branches part, from where time reversal joins them. In r²SCAN, split-off energies lie typically 5% under the measurements in Carrier and Wei (arXiv:cond-mat/0403409). One giant Rashba splitting matches Sakano's photoemission (arXiv:1205.3005). The gaps are too narrow. The DFT code gives the levels and spins. Our own scripts take their differences and slopes, and take the crystal field out of a split-off energy by Hopfield's model."}, "notes": ["The DFT code calculated the crystal again in r²SCAN with spin–orbit coupling, self-consistently and with no atom moved.", "The crystal has an inversion, which with time reversal keeps every level twofold, so no band's spins are split."], "structure": {"cell": {"a": 10.089, "b": 11.576, "c": 14.145}, "sites": [["Cs", "4c", 0.0887, 0.25, 0.0505], ["Cs", "8d", 0.0521, 0.5107, 0.3224], ["Cu", "4c", 0.2118, 0.25, 0.4548], ["Cu", "4c", 0.2409, 0.25, 0.6268], ["I", "4c", 0.1593, 0.25, 0.7938], ["I", "4c", 0.2957, 0.25, 0.2841], ["I", "4c", 0.4615, 0.25, 0.0116], ["I", "8d", 0.1938, 0.5589, 0.0497]], "relaxed_in": "r²SCAN+rVV10", "starting_structure": "a measured one from the Crystallography Open Database"}, "values": {"band_gap_with_spin–orbit_coupling_in_r²SCAN_in_eV": 2.93, "split-off_energy_of_the_valence_edge_in_r²SCAN_in_eV": null, "spin_splitting_at_the_valence_edge_in_r²SCAN_in_meV": 0, "linear_coefficient_of_the_valence_edge's_spin_splitting_in_r²SCAN_in_eV_Å": 0, "share_of_Rashba's_pattern_in_the_valence_edge's_spins_in_r²SCAN_in_%": 0, "share_of_the_valence_edge's_spins_on_one_axis_in_r²SCAN_in_%": null, "overall_share_of_the_valence_edge's_spins_on_one_axis_in_r²SCAN_in_%": null, "split-off_energy_of_the_conduction_edge_in_r²SCAN_in_eV": null, "spin_splitting_at_the_conduction_edge_in_r²SCAN_in_meV": 0, "linear_coefficient_of_the_conduction_edge's_spin_splitting_in_r²SCAN_in_eV_Å": 0, "share_of_Rashba's_pattern_in_the_conduction_edge's_spins_in_r²SCAN_in_%": 0, "share_of_the_conduction_edge's_spins_on_one_axis_in_r²SCAN_in_%": null, "overall_share_of_the_conduction_edge's_spins_on_one_axis_in_r²SCAN_in_%": null, "valley_splitting_of_the_valence_edge_in_r²SCAN_in_meV": 0}, "notes_on_the_results": {"notes": ["Band gap with the coupling: 2.93 eV, direct, at Γ, against 3.02 eV without it.", "Without the coupling, neither edge is a threefold level that lies clear of the other bands, so no split-off energy is given."]}, "run_times": {"this_calculation": ["r²SCAN single point (40 atoms, 8 k-points): 34 s on 4 vCPUs (AMD EPYC).", "r²SCAN single point (40 atoms, 24 k-points): 25 s on 16 vCPUs (AMD EPYC).", "r²SCAN single point with band energies, 2 runs (40 atoms, 8 k-points): 17 s (bands at 5 k-points) and 63 s (bands at 42 k-points) on 16 vCPUs (AMD EPYC).", "r²SCAN+SOC single point with band energies (40 atoms, 8 k-points, with a search for the band edges over many further k-points): 1.9 min on 16 vCPUs (AMD EPYC).", "Together these used 61 vCPU-minutes."]}}